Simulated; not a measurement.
{"formula": "(O2)Bi2F6", "space_group": "Cmce", "property": "band gap", "method": {"name": "HSE06, without phonons or spin–orbit coupling, but for the values that name the coupling", "program": "dft", "known_error": "We have no test on such magnets, and in our tests on 44 magnetic insulators of 3d metals HSE06 missed the measured gap by 0.7 eV on average."}, "notes": ["HSE06's band edges were sought on its k-mesh, at points where the ground state's bands lie at or near their edges, and where its own levels pointed to a narrower gap. So a place that symmetry doesn't fix is usually taken from those bands, and is only rough.", "That is with the moments along c, and is only an estimate, since a magnet's band edges may be other states in the two methods.", "Coordinates of k are in the reciprocal axes of the conventional cell.", "The remaining notes are on the crystal's structure and ground state.", "r²SCAN+rVV10 can choose the wrong magnetic order, or give one to a crystal that really has none."], "structure": {"cell": {"a": 8.729, "b": 9.365, "c": 7.394}, "sites": [["Bi", "8e", 0.25, 0.1912, 0.25], ["O", "8f", 0, 0.0178, 0.0779], ["F", "8f", 0, 0.2375, 0.303], ["F", "16g", 0.2169, 0.1311, 0.5764]], "relaxed_in": "r²SCAN+rVV10", "starting_structure": "a calculated one from the Alexandria database"}, "values": {"band_gap_eV": 3.86, "gap_type": "indirect", "valence_top_at": "zone-boundary point k = (0, 0, 0.5)", "conduction_bottom_at": "zone-boundary point k = (0.5, 0.5, 0)", "least_direct_gap_eV": 4.0, "least_direct_gap_at": "near k = (0, 0.6, 0.29)", "band_gap_with_spin_orbit_eV": 3.85, "sizes_of_the_largest_moments_within_atomic_spheres_μB": {"O": 0.55}}, "ground_state": {"method": "r²SCAN+rVV10", "program": "dft", "energy_above_hull_meV_per_atom": 107, "band_gap_eV": 2.48, "band_gap_with_spin_orbit_eV": 2.47, "magnetic_order": "antiferromagnetic"}, "notes_on_the_results": {"notes": ["The gap with spin–orbit coupling is HSE06's, less the 0.01 eV that the coupling takes from the gap in r²SCAN+rVV10 on this structure.", "The remaining notes are on the crystal's structure and ground state.", "The crystal's relaxation began in space group P2_1/c with 20 atoms in the primitive cell, and ended within 0.03 Å of the higher symmetry of space group Cmce."]}, "run_times": {"this_property": ["HSE06 single point with band energies (20 atoms, 36 k-points, bands at 8 k-points, spin-polarised): 74 s on 16 vCPUs (Intel Xeon)."]}}